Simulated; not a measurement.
{"material": "amorphous SiO₂/largely crystalline HfO₂ with an oxide layer of 75% V and 25% W", "family": "dipole layers between amorphous silica and largely crystalline hafnia", "design": {"dopant": "W", "codopant": "V", "share": 75}, "added_cations_1e14_per_cm2": {"V": 5.44, "W": 1.81}, "method": "Learned potentials made this structure. NEP89 quenched the two films, and PET-MAD relaxed them, and then, with every mass set to 25 u, melted the middle of the stack at 5000 K, held it at 3200 K for 4.5 ps, cooled it to 1400 K in 9 ps and then to 100 K, and relaxed it. r²SCAN at 500 eV (PAW, Γ point, dipole correction) then relaxed it for up to 12 steps, towards 0.12 eV/Å. Atoms tagged 0 stayed where the potentials put them, and those tagged 2 moved as one body. The undoped stacks' and crystalline oxides' values were calculated beforehand in the DFT code, with the same PAW files. A threshold shift is the vacuum step of a blank, which is the same stack with a layer of HfO₂, less this stack's.", "check_against_measurements": "This method missed its check: for six elements, differences between mean shifts were 0.32 V off, where 0.25 was allowed and predicting no change gives 0.44. That supports a large change's direction, and not its size. The other quantities are unchecked. No measured shift was compared for V. No measured shift was compared for W.", "limits": "There is no silicon channel, gate metal or fixed charge, and the layer was put at the interface by hand. The potentials have no explicit long-range electrostatics. PET-MAD's energies favour large dipoles more than r²SCAN's do, so it probably exaggerates differences between layers. The slab's free faces can set its gap. The melt's height is fixed by an assumed volume for each oxide, which the added thickness mostly repeats.", "note": "This is one small glass. Its step scatters from glass to glass by 0.6 to 1.2 V, depending on the layer, so only the mean of many is a prediction. A state's shares are as the DFT code divides it among the atoms, and another division would give other shares.", "zero_of_the_shifts": "The blank only adds HfO₂ to HfO₂, which should shift nothing, yet its vacuum step lies 0.26 ± 0.05 V from that of the stack with no layer, for an unknown cause. So the zero of these shifts is unsure by about that much, and those from the blank were mostly more negative than the measured ones. This layer's mean shift is negative from the blank and positive from the stack with no layer, so the calculation doesn't show which way it moves a threshold.", "threshold_shift_of_all_cells_V": {"mean": -0.19, "standard_error": 0.072, "cells": 119, "mean_from_the_stack_with_no_layer": 0.081}, "r2SCAN": {"vacuum_step_hafnia_less_silica_eV": -1.581, "slab_gap_eV": 1.831, "highest_filled_state_shares": {"O": 0.94, "Si": 0.0, "Hf": 0.05, "V": 0.0, "W": 0.01}, "lowest_empty_state_shares": {"O": 0.26, "Si": 0.01, "Hf": 0.02, "V": 0.72, "W": 0.0}, "threshold_shift_V": 0.164, "largest_force_left_eV_per_angstrom": 0.069, "dopants": {"V": {"effective_coordination_number": 3.97, "oxygen_bond_angstrom": 1.731, "share_of_its_oxygens_on_Si": 0.3, "share_of_its_oxygens_on_Hf": 0.57}, "W": {"effective_coordination_number": 4.29, "oxygen_bond_angstrom": 1.826, "share_of_its_oxygens_on_Si": 0.11, "share_of_its_oxygens_on_Hf": 0.56}}, "Si_O_Si_bridges": 41, "oxygens_on_one_Si": 14, "O_O_bonds": 0}, "structure_from_the_learned_potentials": {"cell_angstrom": [10.5, 10.5, 30.0], "elements": "O O O O O O Si O O O O O Si Si O O Si O O Si O O Si Si O O O Si O Si Si O O O O O Si O O O Si O O Si Si Si O Si Si Si Si Si O O Si Si O O O O O Si O O Si O O O O O O O Hf O Hf Hf O Hf Hf Hf O Hf O O O O O O O Hf Hf O Hf Hf O O O O Hf O O O Hf O O O O Hf O O O O O Hf O O O Hf Hf Hf O Hf O O O Hf Hf O O O O O O O O O O Hf Hf O O O Hf O O O O O V O V O W O O V O V O V W O O O V O O O O O O O O", "tags": "11011101000011110100001111110101011001101010001011111001111110011000000121112121222212212121211121221121211211122111211112222122112212222121112211111111111111111111111111111", "positions_angstrom": [[8.389, 4.148, 11.125], [7.989, 2.422, 14.997], [5.738, 10.232, 6.159], [2.667, 9.911, 15.601], [5.142, 8.872, 15.069], [4.585, 2.152, 9.809], [6.43, 6.566, 7.387], [10.35, 5.085, 12.86], [1.25, 0.537, 7.272], [0.655, 1.933, 5.151], [3.642, 8.702, 6.597], [6.142, 5.999, 8.909], [5.816, 4.734, 15.107], [5.156, 6.864, 9.938], [10.061, 1.29, 8.916], [2.336, 9.806, 12.84], [0.728, 7.141, 7.788], [2.113, 1.994, 9.38], [9.621, 7.134, 5.241], [8.644, 1.46, 8.126], [10.139, 5.967, 7.545], [3.02, 0.403, 5.479], [6.307, 7.737, 15.106], [0.039, 1.886, 11.913], [7.749, 9.444, 11.806], [0.349, 3.26, 11.057], [0.211, 8.059, 11.683], [3.232, 5.327, 11.523], [0.461, 9.756, 5.046], [6.192, 9.591, 11.288], [0.999, 1.764, 8.308], [4.699, 5.879, 11.15], [2.16, 6.698, 7.136], [1.06, 7.644, 9.268], [6.543, 2.357, 11.692], [4.944, 6.432, 6.672], [1.363, 0.512, 5.655], [7.809, 2.332, 9.252], [7.521, 8.117, 14.078], [7.773, 0.113, 7.9], [4.544, 0.55, 9.537], [8.379, 9.39, 5.729], [7.848, 10.309, 17.141], [7.14, 9.61, 6.786], [4.124, 10.233, 6.536], [3.674, 7.267, 7.308], [2.842, 2.264, 16.806], [10.28, 2.947, 6.136], [0.843, 6.958, 10.676], [8.111, 9.46, 13.379], [2.458, 0.392, 11.632], [7.878, 2.61, 10.862], [10.306, 5.772, 10.38], [0.056, 8.493, 7.192], [9.87, 8.713, 5.74], [3.177, 2.685, 10.371], [7.61, 0.217, 14.32], [2.237, 6.585, 11.344], [5.663, 6.309, 14.695], [2.858, 4.633, 12.91], [8.955, 1.643, 11.691], [9.252, 5.818, 6.189], [8.962, 2.128, 6.674], [5.765, 8.092, 10.802], [9.919, 4.579, 11.384], [9.746, 4.379, 5.545], [3.961, 7.389, 8.903], [6.796, 8.162, 7.45], [7.65, 5.815, 6.594], [4.055, 0.388, 8.03], [0.745, 3.134, 7.452], [3.387, 10.295, 10.454], [5.085, 6.618, 23.424], [10.332, 6.602, 19.295], [5.094, 0.523, 19.317], [0.023, 2.802, 20.879], [5.084, 2.734, 24.897], [6.962, 8.076, 20.822], [3.334, 4.03, 24.527], [0.945, 9.128, 16.291], [1.585, 2.734, 24.899], [6.836, 9.281, 24.525], [10.335, 0.251, 23.139], [6.834, 2.78, 22.943], [6.855, 1.714, 19.263], [5.087, 7.986, 24.895], [5.084, 10.426, 24.949], [4.735, 1.12, 14.813], [3.333, 2.779, 22.942], [3.318, 3.179, 20.704], [3.335, 9.28, 24.525], [4.83, 0.051, 17.337], [6.832, 4.03, 24.527], [8.446, 0.377, 19.746], [6.602, 9.656, 19.656], [5.008, 4.097, 21.185], [3.335, 0.252, 23.135], [1.304, 7.252, 16.952], [8.583, 6.616, 23.425], [10.338, 8.03, 22.938], [1.334, 9.274, 20.754], [10.36, 1.257, 19.509], [10.335, 9.278, 24.526], [1.668, 1.57, 21.346], [3.336, 5.502, 23.138], [8.954, 2.203, 17.142], [5.193, 1.52, 21.224], [1.584, 6.616, 23.423], [1.39, 9.923, 17.95], [8.516, 1.72, 21.304], [1.488, 6.891, 21.398], [8.585, 7.985, 24.896], [8.584, 10.427, 24.954], [6.61, 3.029, 20.865], [9.426, 8.235, 16.423], [7.33, 4.767, 15.778], [10.336, 2.778, 22.945], [6.245, 1.674, 13.513], [10.268, 8.059, 20.833], [1.81, 0.328, 19.616], [8.638, 9.399, 21.194], [5.086, 1.367, 23.424], [3.336, 8.029, 22.94], [1.584, 5.176, 24.95], [5.084, 5.176, 24.952], [1.209, 4.085, 13.91], [1.584, 1.366, 23.426], [8.586, 2.735, 24.9], [2.792, 6.865, 19.106], [9.13, 4.26, 20.537], [8.581, 5.176, 24.953], [6.833, 5.502, 23.137], [3.71, 9.655, 19.954], [6.838, 8.031, 22.939], [1.584, 7.984, 24.894], [6.837, 0.254, 23.137], [1.586, 10.425, 24.952], [3.168, 7.928, 20.809], [10.334, 4.03, 24.529], [3.685, 4.04, 18.784], [5.108, 7.292, 21.171], [8.522, 6.732, 21.233], [8.587, 1.367, 23.428], [10.332, 5.502, 23.139], [1.03, 8.054, 14.326], [10.116, 0.267, 15.748], [6.864, 4.677, 19.49], [5.976, 10.425, 9.899], [0.753, 8.984, 13.017], [2.964, 4.25, 10.331], [8.622, 0.923, 15.983], [0.837, 0.567, 11.364], [3.128, 3.926, 17.045], [3.348, 1.616, 19.351], [2.974, 1.937, 11.834], [1.35, 6.343, 18.371], [0.545, 2.255, 13.416], [4.32, 10.274, 15.729], [10.033, 4.156, 15.369], [8.266, 8.546, 17.523], [8.436, 5.467, 19.334], [2.2, 4.589, 15.544], [8.957, 4.805, 17.782], [9.733, 9.71, 13.426], [8.669, 3.72, 16.118], [6.865, 7.812, 16.638], [1.526, 4.027, 20.613], [1.465, 4.748, 17.888], [7.68, 7.201, 18.949], [5.752, 3.599, 14.002], [5.532, 10.436, 12.5], [4.784, 4.391, 16.32], [9.331, 9.125, 18.863]]}, "structure_after_r2SCAN": {"cell_angstrom": [10.5, 10.5, 30.0], "elements": "O O O O O O Si O O O O O Si Si O O Si O O Si O O Si Si O O O Si O Si Si O O O O O Si O O O Si O O Si Si Si O Si Si Si Si Si O O Si Si O O O O O Si O O Si O O O O O O O Hf O Hf Hf O Hf Hf Hf O Hf O O O O O O O Hf Hf O Hf Hf O O O O Hf O O O Hf O O O O Hf O O O O O Hf O O O Hf Hf Hf O Hf O O O Hf Hf O O O O O O O O O O Hf Hf O O O Hf O O O O O V O V O W O O V O V O V W O O O V O O O O O O O O", "tags": "11011101000011110100001111110101011001101010001011111001111110011000000121112121222212212121211121221121211211122111211112222122112212222121112211111111111111111111111111111", "positions_angstrom": [[8.373, 4.0, 11.238], [7.808, 2.094, 15.04], [5.738, 10.232, 6.159], [2.51, 9.58, 15.682], [5.014, 8.561, 15.088], [4.568, 2.046, 9.912], [6.43, 6.566, 7.387], [10.329, 4.945, 12.949], [1.25, 0.537, 7.272], [0.655, 1.933, 5.151], [3.642, 8.702, 6.597], [6.142, 5.999, 8.909], [5.658, 4.462, 15.196], [5.112, 6.79, 9.942], [10.06, 1.298, 8.911], [2.268, 9.634, 12.847], [0.728, 7.141, 7.788], [2.102, 1.924, 9.4], [9.621, 7.134, 5.241], [8.644, 1.46, 8.126], [10.139, 5.967, 7.545], [3.02, 0.403, 5.479], [6.179, 7.428, 15.124], [0.017, 1.723, 11.926], [7.639, 9.29, 11.886], [0.342, 3.136, 11.145], [0.148, 7.926, 11.686], [3.192, 5.223, 11.572], [0.461, 9.756, 5.046], [6.106, 9.476, 11.326], [0.999, 1.764, 8.308], [4.644, 5.767, 11.121], [2.16, 6.698, 7.136], [1.018, 7.557, 9.299], [6.568, 2.18, 11.816], [4.944, 6.432, 6.672], [1.363, 0.512, 5.655], [7.791, 2.278, 9.293], [7.41, 7.821, 14.112], [7.773, 0.113, 7.9], [4.52, 0.46, 9.556], [8.379, 9.39, 5.729], [7.692, 9.928, 17.227], [7.14, 9.61, 6.786], [4.124, 10.233, 6.536], [3.674, 7.267, 7.308], [2.897, 1.914, 16.831], [10.28, 2.947, 6.136], [0.805, 6.827, 10.685], [8.008, 9.184, 13.448], [2.415, 0.232, 11.643], [7.861, 2.47, 10.922], [10.29, 5.617, 10.431], [0.056, 8.493, 7.192], [9.87, 8.713, 5.74], [3.142, 2.565, 10.442], [7.474, -0.098, 14.411], [2.2, 6.48, 11.367], [5.508, 6.013, 14.712], [2.809, 4.539, 12.969], [8.952, 1.464, 11.662], [9.252, 5.818, 6.189], [8.962, 2.128, 6.674], [5.682, 7.987, 10.858], [9.901, 4.449, 11.469], [9.746, 4.379, 5.545], [3.961, 7.389, 8.903], [6.796, 8.162, 7.45], [7.65, 5.815, 6.594], [4.055, 0.388, 8.03], [0.745, 3.134, 7.452], [3.351, 10.183, 10.445], [4.752, 6.119, 23.561], [10.082, 6.163, 19.345], [4.77, 0.03, 19.425], [-0.275, 2.314, 21.015], [4.751, 2.235, 25.034], [6.64, 7.57, 20.932], [3.002, 3.531, 24.664], [0.793, 8.739, 16.334], [1.252, 2.236, 25.037], [6.503, 8.782, 24.662], [10.002, -0.247, 23.276], [6.502, 2.282, 23.08], [6.536, 1.218, 19.406], [4.754, 7.488, 25.032], [4.752, 9.928, 25.086], [4.663, 0.782, 14.95], [3.0, 2.281, 23.08], [3.026, 2.669, 20.83], [3.002, 8.782, 24.662], [4.64, -0.411, 17.437], [6.5, 3.532, 24.664], [8.119, -0.114, 19.919], [6.274, 9.168, 19.804], [4.701, 3.613, 21.323], [3.002, -0.246, 23.273], [1.118, 6.86, 16.994], [8.25, 6.118, 23.562], [10.005, 7.532, 23.076], [1.01, 8.77, 20.854], [10.026, 0.764, 19.658], [10.002, 8.779, 24.663], [1.358, 1.059, 21.478], [3.003, 5.004, 23.275], [8.777, 1.879, 17.176], [4.838, 1.042, 21.346], [1.252, 6.118, 23.56], [1.1, 9.536, 18.015], [8.186, 1.263, 21.444], [1.161, 6.396, 21.527], [8.252, 7.487, 25.033], [8.252, 9.928, 25.091], [6.282, 2.53, 21.004], [9.266, 7.863, 16.539], [7.224, 4.475, 15.727], [10.003, 2.279, 23.082], [6.139, 1.448, 13.6], [9.957, 7.549, 20.964], [1.492, -0.154, 19.74], [8.306, 8.895, 21.347], [4.753, 0.868, 23.562], [3.003, 7.531, 23.078], [1.252, 4.677, 25.088], [4.752, 4.678, 25.089], [1.174, 3.871, 13.947], [1.252, 0.868, 23.564], [8.253, 2.237, 25.037], [2.488, 6.423, 19.218], [8.976, 3.833, 20.573], [8.248, 4.678, 25.09], [6.5, 5.004, 23.275], [3.381, 9.175, 20.072], [6.506, 7.532, 23.077], [1.252, 7.486, 25.031], [6.504, -0.244, 23.274], [1.253, 9.927, 25.09], [2.84, 7.448, 20.943], [10.001, 3.532, 24.666], [3.462, 3.594, 18.917], [4.779, 6.815, 21.308], [8.217, 6.228, 21.346], [8.254, 0.869, 23.565], [10.0, 5.004, 23.276], [0.966, 7.809, 14.304], [9.92, -0.108, 15.83], [6.632, 4.172, 19.648], [5.942, 10.311, 9.929], [0.683, 8.806, 13.046], [2.912, 4.126, 10.41], [8.439, 0.567, 16.068], [0.806, 0.415, 11.35], [3.047, 3.578, 17.147], [3.025, 1.136, 19.432], [2.915, 1.783, 11.886], [1.09, 5.912, 18.409], [0.505, 2.042, 13.448], [4.175, 9.929, 15.802], [9.909, 3.812, 15.403], [8.071, 8.147, 17.606], [8.172, 5.012, 19.421], [2.125, 4.236, 15.632], [8.672, 4.41, 17.835], [9.63, 9.448, 13.486], [8.524, 3.395, 16.128], [6.699, 7.445, 16.674], [1.247, 3.513, 20.748], [1.286, 4.324, 17.936], [7.389, 6.734, 19.052], [5.492, 3.298, 14.126], [5.401, 10.3, 12.525], [4.704, 4.188, 16.5], [9.041, 8.667, 19.011]]}, "run_times": ["melt and quench of 2 cells with the learned potential PET-MAD, 64 runs (173 atoms): 3,516 to 6,441 s each on 4 vCPUs (AMD EPYC).", "r²SCAN relaxation, 128 runs (173 atoms): 107 to 1,546 s each on 16 vCPUs (AMD EPYC, Intel Xeon).", "HSE06 single point, 4 runs (173 atoms): 647 to 3,188 s each on 16 vCPUs (AMD EPYC, Intel Xeon)."]}